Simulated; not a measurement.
{"formula": "KPt(PO4)2", "space_group": "P-3", "property": "electric field gradients and quadrupole couplings", "method": {"name": "r²SCAN", "program": "dft", "known_error": "In our tests on 74 crystals, none a known magnet or with a U, 83 quadrupole couplings lay typically 10% from the measured ones, but small ones can be far off, and in four salts with nearly degenerate d orbitals Fe's Mössbauer splittings were mostly 1.6 to 3 times too large."}, "notes": ["The gradients are for atoms at rest. Vzz is the tensor's principal value of largest size. A coupling is the size of eQVzz/h, for the isotope's tabulated quadrupole moment Q (Stone, IAEA, INDC(NDS)-0833, 2021). A site's number counts its element's sites in the structure's order.", "Spin–orbit coupling is left out, which can move the gradients at and beside Pt. In our tests it moved some heavy elements' by next to nothing, and Bi's in Bi₂Se₃ by over half.", "The gradients are those of the magnetic state, whose order, uneven filling of the orbitals or slight distortion can give a site a gradient or an asymmetry that the structure's symmetry forbids. Where it makes a site's atoms differ, the largest is given. An NQR line leaves out the hyperfine field of that order, which would split it.", "The remaining notes are on the crystal's structure and ground state.", "Without a U, r²SCAN can turn an insulating oxide or halide with moments into a metal.", "r²SCAN can give a metal moments that are too large, or that the real one lacks, and can choose the wrong order."], "caution": "Some of these results are doubtful; see the notes after them.", "structure": {"cell": {"a": 4.737, "c": 8.434}, "sites": [["K", "1a", 0, 0, 0], ["Pt", "1b", 0, 0, 0.5], ["P", "2d", "1/3", "2/3", 0.2972], ["O", "2d", "1/3", "2/3", 0.1204], ["O", "6g", 0.0343, 0.3482, 0.3607]], "relaxed_in": "r²SCAN", "starting_structure": "a calculated one from the Alexandria database"}, "values": {"sites": {"K": {"Vzz_1e21_V_per_m2": 2.43, "asymmetry": 0.0, "Vzz_axis": "along c", "isotope": "39K", "quadrupole_coupling_size_MHz": 3.54, "highest_NQR_line_MHz": 1.77}, "Pt": {"Vzz_1e21_V_per_m2": null}, "P": {"Vzz_1e21_V_per_m2": -4.57, "asymmetry": 0.0}, "O1": {"Vzz_1e21_V_per_m2": 6.05, "asymmetry": 0.0, "isotope": "17O", "quadrupole_coupling_size_MHz": 3.74, "highest_NQR_line_MHz": 1.12}, "O2": {"Vzz_1e21_V_per_m2": 13.2, "asymmetry": 0.37, "isotope": "17O", "quadrupole_coupling_size_MHz": 8.15, "highest_NQR_line_MHz": 2.39}}}, "ground_state": {"method": "r²SCAN", "program": "dft", "energy_above_hull_meV_per_atom": 53, "magnetic_order": "ferromagnetic", "kind_of_order_is_decided_in_this_method": false}, "notes_on_the_results": {"notes": ["In 10²¹ V/m², Vzz comes out as +15.2 (asymmetry 0.00) at Pt. That isn't given as a value, since it's what is left of large parts that cancel, on which our codes have disagreed.", "At P, O1 and O2, a coarser mesh of k-points may change the gradient by up to a quarter, or by 0.04 × 10²¹ V/m² where it is small.", "The remaining notes are on the crystal's structure and ground state.", "The magnetic order is undecided, since the lowest states are too close to rank with confidence.", "The Pt ions lie on a symmetry axis and, by a rough count from the net moment, may have their d level partly filled. Uniform strains that split it led to no clearly lower state, but no run started from a Jahn–Teller distortion that alternates from ion to ion. So r²SCAN could have missed a gap that needs such a distortion, or an order of the orbitals or charges.", "The ground state's Fermi level lies about 0.3 eV below a gap of about 2.5 eV, with 1 hole between them for every 12 atoms.", "Spin–orbit coupling takes the ground state's density of states at the Fermi level from 0.25 to 0.16 per eV per atom.", "Spin–orbit coupling takes the ground state's largest spin moment from 0.23 to 0.15 μB."]}, "run_times": {"this_property": ["r²SCAN single point with electric field gradients, 2 runs (12 atoms, spin-polarised): 30 s (600 k-points) and 45 s (1,296 k-points) on 16 vCPUs (Intel Xeon)."]}}